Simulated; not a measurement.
{"formula": "GaTeSe2", "space_group": "P1", "property": "electric field gradients and quadrupole couplings", "method": {"name": "r²SCAN+rVV10", "program": "dft", "known_error": "In our tests on 74 crystals, 83 quadrupole couplings of various elements lay typically 10% from the measured ones, and within 25% four times in five, though small ones can be far off."}, "notes": ["The gradients are for atoms at rest. Vzz is the tensor's principal value of largest size. A coupling is the size of eQVzz/h, for the isotope's tabulated quadrupole moment Q (Stone, IAEA, INDC(NDS)-0833, 2021). A site's number counts its element's sites in the structure's order.", "Spin–orbit coupling is left out, which can move the gradients at and beside Te. In our tests it moved some heavy elements' by next to nothing, and Bi's in Bi₂Se₃ by over half.", "The remaining notes are on the crystal's structure and ground state.", "Without spin–orbit coupling, a narrow gap in r²SCAN+rVV10 of a compound of Sb, Te, Hg or Tl can be too wide as well as too narrow."], "caution": "Some of these results are doubtful; see the notes after them.", "values": {"sites": {"Ga1": {"Vzz_1e21_V_per_m2": -1.61, "asymmetry": 0.59, "Vzz_axis": "at 18° to its shortest bond (to Se)", "isotope": "69Ga", "quadrupole_coupling_size_MHz": 6.65, "highest_NQR_line_MHz": 3.51}, "Ga2": {"Vzz_1e21_V_per_m2": 5.38, "asymmetry": 0.41, "Vzz_axis": "at 85° to its shortest bond (to Se)", "isotope": "69Ga", "quadrupole_coupling_size_MHz": 22.2, "highest_NQR_line_MHz": 11.4}, "Te1": {"Vzz_1e21_V_per_m2": 94.0, "asymmetry": 0.8}, "Te2": {"Vzz_1e21_V_per_m2": -75.6, "asymmetry": 0.13}, "Se1": {"Vzz_1e21_V_per_m2": 16.4, "asymmetry": 0.67}, "Se2": {"Vzz_1e21_V_per_m2": -15.6, "asymmetry": 0.82}, "Se3": {"Vzz_1e21_V_per_m2": -18.7, "asymmetry": 0.44}, "Se4": {"Vzz_1e21_V_per_m2": -21.3, "asymmetry": 0.04}}}, "structure": {"cell": {"a": 3.875, "b": 6.828, "c": 9.402, "alpha": 104.72, "beta": 98.47, "gamma": 87.85}, "sites": [["Ga", "1a", 0, 0, 0], ["Ga", "1a", 0.3624, 0.5276, 0.7154], ["Te", "1a", 0.5594, 0.1514, 0.6546], ["Te", "1a", 0.6059, 0.2848, 0.3668], ["Se", "1a", 0.1265, 0.985, 0.2557], ["Se", "1a", 0.1789, 0.5933, 0.4781], ["Se", "1a", 0.4707, 0.185, 0.9484], ["Se", "1a", 0.9211, 0.6428, 0.8794]], "relaxed_in": "r²SCAN+rVV10", "starting_structure": "a calculated one from the Alexandria database"}, "ground_state": {"method": "r²SCAN+rVV10", "program": "dft", "energy_above_hull_meV_per_atom": 98, "magnetic_order": "none"}, "notes_on_the_results": {"notes": ["By Löwdin's projections, Ga1's p orbital along the axis of Vzz holds 0.59 electrons, and the two across it 0.57 each on average; Ga2's p orbital along the axis of Vzz holds 0.55 electrons, and the two across it 0.60 each on average. These counts move charge from anions to cations, so they compare only between sites with like neighbours, and to about 0.03 electron. In our tests an imbalance of under 0.2 electron followed the gradient poorly.", "Where the asymmetry is near 1, Vzz's sign and axis say little.", "The remaining notes are on the crystal's structure and ground state.", "The crystal's relaxation moved far from the starting structure."]}, "run_times": {"this_property": ["r²SCAN+rVV10 single point with electric field gradients (8 atoms, 192 k-points): 33 s on 16 vCPUs (Intel Xeon).", "r²SCAN+rVV10 single point (8 atoms, 192 k-points): 24 s on 16 vCPUs (AMD EPYC).", "Together these used 15 vCPU-minutes."]}}